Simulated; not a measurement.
{"material": "amorphous SiO₂/largely crystalline HfO₂ with an oxide layer of 75% Rb and 25% U", "family": "dipole layers between amorphous silica and largely crystalline hafnia", "design": {"dopant": "Rb", "codopant": "U", "share": 25}, "added_cations_1e14_per_cm2": {"Rb": 5.44, "U": 1.81}, "method": "Learned potentials made this structure. NEP89 quenched the two films, and PET-MAD relaxed them, and then, with every mass set to 25 u, melted the middle of the stack at 5000 K, held it at 3200 K for 4.5 ps, cooled it to 1400 K in 9 ps and then to 100 K, and relaxed it. r²SCAN at 500 eV (PAW, Γ point, dipole correction) then relaxed it for up to 12 steps, towards 0.12 eV/Å. Atoms tagged 0 stayed where the potentials put them, and those tagged 2 moved as one body. The undoped stacks' and crystalline oxides' values were calculated beforehand in the DFT code, with the same PAW files. A threshold shift is the vacuum step of a blank, which is the same stack with a layer of HfO₂, less this stack's.", "check_against_measurements": "This method missed its check: for six elements, differences between mean shifts were 0.32 V off, where 0.25 was allowed and predicting no change gives 0.44. That supports a large change's direction, and not its size. The other quantities are unchecked. No measured shift was compared for Rb. No measured shift was compared for U.", "limits": "There is no silicon channel, gate metal or fixed charge, and the layer was put at the interface by hand. The potentials have no explicit long-range electrostatics. PET-MAD's energies favour large dipoles more than r²SCAN's do, so it probably exaggerates differences between layers. The slab's free faces can set its gap. The melt's height is fixed by an assumed volume for each oxide, which the added thickness mostly repeats.", "note": "This is one small glass. Its step scatters from glass to glass by 0.6 to 1.2 V, depending on the layer, so only the mean of many is a prediction. A state's shares are as the DFT code divides it among the atoms, and another division would give other shares.", "zero_of_the_shifts": "The blank only adds HfO₂ to HfO₂, which should shift nothing, yet its vacuum step lies 0.26 ± 0.05 V from that of the stack with no layer, for an unknown cause. So the zero of these shifts is unsure by about that much, and those from the blank were mostly more negative than the measured ones.", "threshold_shift_of_all_cells_V": {"mean": -1.321, "standard_error": 0.109, "cells": 113, "mean_from_the_stack_with_no_layer": -1.048}, "r2SCAN": {"vacuum_step_hafnia_less_silica_eV": -0.292, "slab_gap_eV": 2.187, "highest_filled_state_shares": {"O": 0.75, "Si": 0.0, "Hf": 0.01, "U": 0.23, "Rb": 0.01}, "lowest_empty_state_shares": {"O": 0.11, "Si": 0.0, "Hf": 0.01, "U": 0.88, "Rb": 0.0}, "threshold_shift_V": -0.706, "largest_force_left_eV_per_angstrom": 0.411, "dopants": {"Rb": {"effective_coordination_number": 6.15, "oxygen_bond_angstrom": 2.946, "share_of_its_oxygens_on_Si": 0.4, "share_of_its_oxygens_on_Hf": 0.5}, "U": {"effective_coordination_number": 3.65, "oxygen_bond_angstrom": 1.954, "share_of_its_oxygens_on_Si": 0.0, "share_of_its_oxygens_on_Hf": 0.56}}, "Si_O_Si_bridges": 46, "oxygens_on_one_Si": 4, "O_O_bonds": 0}, "structure_from_the_learned_potentials": {"cell_angstrom": [10.5, 10.5, 30.0], "elements": "O O Si Si Si Si O Si O O O Si O O O O O O O O Si Si Si Si O O O O O O O Si O O O O O O Si O Si O O O Si Si Si Si O O Si Si Si O O O Si O O O O O O Si Si Si O O O O O O Hf O O O Hf O Hf O O Hf Hf O Hf O O O O Hf O Hf Hf O O O O O O O O O O O O O O O O Hf O O Hf Hf O Hf O O O O Hf Hf Hf O Hf Hf Hf Hf O O O O O O Hf O O O O Hf Hf O O Hf O O U O Rb O Rb O Rb O Rb O O U Rb Rb O", "tags": "01000011111001110101001001000010001001101101101111101111101100010011000011211122222122212221112211222121211111121222211212121221121122211211212111111111111111111", "positions_angstrom": [[1.488, 1.186, 7.054], [3.684, 1.556, 9.856], [5.208, 3.607, 6.398], [2.001, 6.512, 8.619], [0.108, 1.765, 7.749], [2.524, 10.424, 6.828], [10.073, 6.359, 11.539], [7.573, 2.094, 13.868], [3.107, 3.175, 11.76], [3.826, 0.613, 12.36], [7.36, 2.651, 12.304], [10.142, 4.735, 8.049], [2.964, 9.984, 8.347], [2.208, 5.103, 17.018], [4.774, 9.698, 10.354], [8.105, 0.51, 13.67], [0.076, 7.246, 5.255], [0.944, 3.048, 18.736], [6.92, 10.474, 6.267], [5.805, 9.498, 12.937], [5.449, 0.636, 6.601], [6.545, 5.991, 6.54], [3.966, 4.57, 11.546], [3.738, 6.014, 6.263], [5.057, 3.62, 8.015], [6.597, 3.754, 10.013], [7.717, 6.801, 5.784], [5.443, 2.107, 5.922], [2.614, 6.814, 5.431], [1.752, 9.341, 5.897], [2.214, 7.103, 10.127], [5.653, 4.68, 9.078], [9.348, 0.839, 7.24], [1.266, 7.563, 7.623], [7.877, 9.582, 11.134], [9.539, 5.99, 7.228], [3.376, 6.123, 7.848], [3.617, 8.336, 12.106], [8.9, 5.916, 10.54], [9.103, 8.836, 6.37], [4.598, 9.657, 11.986], [0.095, 1.67, 9.364], [10.342, 3.314, 7.268], [9.744, 0.684, 11.845], [6.83, 3.964, 11.592], [9.23, 7.217, 6.184], [3.052, 1.591, 11.328], [8.68, 10.088, 12.47], [4.413, 5.092, 10.071], [9.219, 4.763, 9.431], [0.173, 0.542, 10.532], [4.172, 0.146, 9.226], [2.521, 7.227, 11.736], [7.77, 5.311, 11.587], [8.505, 7.344, 9.85], [7.091, 5.45, 15.528], [10.237, 7.252, 12.911], [7.96, 9.428, 8.464], [1.599, 0.876, 11.24], [10.207, 9.585, 9.906], [6.523, 4.466, 5.972], [3.907, 4.44, 5.836], [3.986, 0.092, 6.081], [8.647, 8.968, 9.836], [1.427, 7.761, 6.006], [8.323, 10.082, 7.038], [5.401, 4.392, 12.326], [3.106, 5.754, 12.225], [5.176, 6.732, 6.073], [1.083, 5.178, 8.659], [6.45, 5.825, 8.191], [5.37, 0.556, 8.22], [7.598, 1.55, 20.611], [2.241, 8.098, 21.051], [7.604, 4.22, 22.923], [6.331, 2.202, 14.813], [5.829, 9.753, 18.932], [3.47, 6.199, 18.934], [7.604, 8.001, 24.302], [0.609, 6.754, 22.72], [4.104, 4.225, 22.932], [5.854, 5.336, 23.206], [4.102, 8.003, 24.308], [4.997, 6.546, 16.85], [5.854, 0.092, 23.214], [0.604, 4.224, 22.932], [9.354, 1.455, 24.694], [9.421, 4.254, 17.005], [2.353, 1.459, 24.702], [4.104, 2.755, 24.326], [5.854, 1.457, 24.692], [0.502, 7.087, 20.587], [7.734, 6.702, 20.563], [3.768, 3.189, 18.604], [2.354, 9.152, 24.739], [2.354, 3.904, 24.745], [9.772, 6.292, 14.111], [1.302, 7.63, 12.722], [9.35, 3.9, 24.744], [0.607, 9.478, 22.922], [4.096, 1.506, 22.739], [3.138, 8.842, 17.555], [2.352, 6.709, 24.685], [9.185, 2.769, 20.012], [7.602, 1.502, 22.737], [1.173, 0.503, 18.863], [2.598, 1.755, 16.028], [5.81, 5.984, 21.066], [9.437, 0.493, 21.083], [9.548, 4.439, 18.978], [6.13, 9.071, 17.074], [4.092, 6.754, 22.722], [2.474, 9.455, 19.544], [0.606, 8.002, 24.307], [5.856, 9.148, 24.734], [2.354, 0.098, 23.22], [7.604, 9.474, 22.916], [4.391, 8.718, 19.943], [9.379, 5.453, 21.019], [4.102, 9.479, 22.922], [2.473, 1.805, 17.88], [0.604, 2.755, 24.326], [4.272, 1.862, 20.61], [9.355, 6.705, 24.674], [0.622, 1.624, 20.538], [9.354, 5.335, 23.206], [2.354, 5.342, 23.211], [4.024, 6.937, 20.721], [3.998, 0.614, 18.899], [5.857, 3.901, 24.745], [6.858, 8.021, 19.261], [7.795, 5.521, 18.854], [5.852, 6.708, 24.672], [0.606, 1.507, 22.739], [7.604, 2.753, 24.322], [2.429, 5.523, 21.122], [9.28, 8.002, 20.549], [9.353, 9.145, 24.732], [5.985, 2.812, 20.467], [8.903, 4.874, 15.253], [9.355, 0.092, 23.215], [9.396, 8.69, 12.999], [7.602, 6.748, 22.718], [2.367, 4.448, 19.385], [0.646, 5.636, 19.118], [7.261, 0.65, 18.872], [6.776, 7.004, 17.157], [1.502, 7.555, 15.692], [0.732, 1.662, 14.116], [5.817, 0.292, 21.046], [6.432, 3.049, 17.524], [2.423, 2.848, 20.776], [6.363, 7.04, 13.293], [1.066, 8.144, 18.856], [4.172, 3.991, 15.091], [8.814, 3.09, 14.358], [8.538, 7.352, 16.824], [2.406, 7.024, 17.213], [9.425, 9.645, 18.012], [4.662, 0.002, 15.227], [2.287, 0.325, 21.108]]}, "structure_after_r2SCAN": {"cell_angstrom": [10.5, 10.5, 30.0], "elements": "O O Si Si Si Si O Si O O O Si O O O O O O O O Si Si Si Si O O O O O O O Si O O O O O O Si O Si O O O Si Si Si Si O O Si Si Si O O O Si O O O O O O Si Si Si O O O O O O Hf O O O Hf O Hf O O Hf Hf O Hf O O O O Hf O Hf Hf O O O O O O O O O O O O O O O O Hf O O Hf Hf O Hf O O O O Hf Hf Hf O Hf Hf Hf Hf O O O O O O Hf O O O O Hf Hf O O Hf O O U O Rb O Rb O Rb O Rb O O U Rb Rb O", "tags": "01000011111001110101001001000010001001101101101111101111101100010011000011211122222122212221112211222121211111121222211212121221121122211211212111111111111111111", "positions_angstrom": [[1.488, 1.186, 7.054], [3.706, 1.551, 9.87], [5.208, 3.607, 6.398], [2.001, 6.512, 8.619], [0.108, 1.765, 7.749], [2.524, 10.424, 6.828], [10.079, 6.33, 11.583], [7.815, 2.173, 13.878], [3.153, 3.142, 11.78], [3.911, 0.562, 12.359], [7.527, 2.806, 12.35], [10.142, 4.735, 8.049], [2.964, 9.984, 8.347], [2.797, 5.464, 16.898], [4.807, 9.692, 10.327], [8.144, 0.53, 13.645], [0.076, 7.246, 5.255], [1.563, 3.074, 18.758], [6.92, 10.474, 6.267], [5.93, 9.393, 12.873], [5.449, 0.636, 6.601], [6.545, 5.991, 6.54], [3.974, 4.553, 11.551], [3.738, 6.014, 6.263], [5.057, 3.62, 8.015], [6.594, 3.766, 10.036], [7.717, 6.801, 5.784], [5.443, 2.107, 5.922], [2.614, 6.814, 5.431], [1.752, 9.341, 5.897], [2.244, 7.118, 10.099], [5.653, 4.68, 9.078], [9.348, 0.839, 7.24], [1.266, 7.563, 7.623], [7.944, 9.577, 11.114], [9.539, 5.99, 7.228], [3.376, 6.123, 7.848], [3.728, 8.279, 12.059], [8.914, 5.947, 10.544], [9.103, 8.836, 6.37], [4.693, 9.605, 11.962], [0.129, 1.671, 9.368], [10.342, 3.314, 7.268], [9.81, 0.636, 11.86], [6.858, 4.041, 11.61], [9.23, 7.217, 6.184], [3.104, 1.556, 11.358], [8.705, 10.064, 12.471], [4.403, 5.07, 10.067], [9.233, 4.775, 9.444], [0.222, 0.536, 10.536], [4.172, 0.146, 9.226], [2.58, 7.236, 11.698], [7.714, 5.436, 11.55], [8.618, 7.36, 9.794], [7.757, 5.544, 15.596], [10.337, 7.271, 12.9], [7.96, 9.428, 8.464], [1.663, 0.816, 11.236], [10.257, 9.599, 9.862], [6.523, 4.466, 5.972], [3.907, 4.44, 5.836], [3.986, 0.092, 6.081], [8.704, 8.98, 9.815], [1.427, 7.761, 6.006], [8.323, 10.082, 7.038], [5.407, 4.396, 12.339], [3.079, 5.736, 12.196], [5.176, 6.732, 6.073], [1.083, 5.178, 8.659], [6.45, 5.825, 8.191], [5.37, 0.556, 8.22], [8.285, 1.608, 20.681], [2.98, 8.128, 21.145], [8.341, 4.254, 23.002], [6.613, 2.353, 14.867], [6.523, 9.809, 18.964], [4.2, 6.218, 18.973], [8.342, 8.035, 24.381], [1.346, 6.788, 22.8], [4.841, 4.26, 23.012], [6.592, 5.37, 23.286], [4.839, 8.038, 24.387], [5.776, 6.664, 16.982], [6.592, 0.126, 23.294], [1.341, 4.259, 23.012], [10.091, 1.489, 24.774], [10.014, 4.237, 16.999], [3.09, 1.494, 24.781], [4.841, 2.79, 24.405], [6.591, 1.491, 24.772], [1.271, 7.067, 20.652], [8.482, 6.75, 20.639], [4.246, 3.374, 18.114], [3.091, 9.186, 24.818], [3.091, 3.938, 24.825], [10.238, 6.31, 14.174], [1.346, 7.773, 12.587], [10.088, 3.934, 24.823], [1.344, 9.513, 23.002], [4.834, 1.54, 22.818], [3.991, 9.052, 17.67], [3.09, 6.743, 24.765], [9.868, 2.823, 20.107], [8.34, 1.536, 22.816], [1.846, 0.505, 19.039], [2.884, 1.512, 16.093], [6.554, 6.03, 21.127], [10.159, 0.544, 21.146], [10.247, 4.442, 18.985], [6.913, 9.139, 17.11], [4.829, 6.789, 22.801], [3.224, 9.495, 19.676], [1.343, 8.036, 24.386], [6.593, 9.182, 24.813], [3.091, 0.132, 23.299], [8.341, 9.509, 22.995], [5.141, 8.731, 20.032], [10.088, 5.48, 21.09], [4.839, 9.513, 23.002], [3.067, 1.788, 17.923], [1.341, 2.789, 24.406], [4.984, 1.807, 20.77], [10.092, 6.739, 24.753], [1.296, 1.674, 20.619], [10.091, 5.37, 23.285], [3.091, 5.376, 23.29], [4.748, 6.93, 20.784], [4.718, 0.719, 18.99], [6.594, 3.936, 24.824], [7.62, 8.113, 19.321], [8.529, 5.614, 18.893], [6.589, 6.742, 24.752], [1.343, 1.541, 22.819], [8.341, 2.787, 24.402], [3.151, 5.529, 21.156], [10.068, 8.017, 20.607], [10.09, 9.179, 24.811], [6.642, 2.831, 20.508], [9.464, 4.776, 15.233], [10.093, 0.126, 23.295], [9.432, 8.671, 13.04], [8.339, 6.782, 22.798], [3.062, 4.507, 19.305], [1.322, 5.622, 19.18], [7.944, 0.718, 18.942], [7.583, 7.098, 17.228], [3.313, 7.752, 15.344], [0.969, 0.594, 14.398], [6.56, 0.305, 21.133], [6.957, 3.211, 17.573], [3.238, 2.872, 20.621], [5.766, 6.932, 13.844], [1.913, 8.132, 18.882], [4.223, 3.76, 15.11], [9.171, 2.999, 14.346], [9.329, 7.489, 16.891], [3.363, 7.244, 17.185], [10.121, 9.66, 18.327], [5.198, -0.04, 15.282], [3.067, 0.396, 21.214]]}, "run_times": ["melt and quench of 2 cells with the learned potential PET-MAD, 64 runs (161 atoms): 2,244 to 7,553 s each on 4 vCPUs (AMD EPYC, Intel Xeon).", "r²SCAN relaxation, 122 runs (161 atoms): 326 to 2,683 s each on 16 vCPUs (AMD EPYC, Intel Xeon).", "HSE06 single point, 2 runs (161 atoms): 611 to 837 s each on 16 vCPUs (AMD EPYC)."]}